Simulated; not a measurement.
{"formula": "MnRe2O8", "space_group": "C2/m", "property": "lattice thermal conductivity", "of": {"temperature_K": 300}, "method": {"name": "the phonons' Boltzmann equation with three-phonon, four-phonon and isotope scattering but none by spins, and wave-like tunnelling between branches, on forces from r²SCAN+U+rVV10", "program": "The DFT code, phono3py 4.13 and FourPhonon 1.3, with our own scripts for the force constants", "known_error": "Our test against measurement left out runs that failed such a check."}, "notes": ["The crystal is taken as perfectly ordered, and any mixing of its elements on one kind of site, as in a solid solution, would usually lower the conductivity, and greatly if their masses differ widely.", "The forces are those of the antiferromagnetic state that was calculated, at 0 K. Heat that the spins carry is left out, and so is their scattering of phonons. That scattering would lower the lattice's part, above all where the spins are disordered. In our test at 300 K, MnF₂, MnO and MnTe, and NiO and Fe₂O₃ with a U, came out at 0.7 to 1.4 times their measured conductivities, but Cr₂O₃ at 3.4 times.", "An element's sites are numbered in the order in which the structure lists them.", "Wavevectors q are in the reciprocal axes of the conventional cell.", "The values leave out spin–orbit coupling.", "The remaining notes are on the crystal's structure and ground state.", "In our tests on oxides, the gap in r²SCAN with a U missed measured ones by 0.5 eV on average, and was about as often too wide as too narrow.", "r²SCAN+U+rVV10 can choose the wrong magnetic order, or give one to a crystal that really has none."], "caution": "Some of these results are doubtful; see the notes after them.", "values": {"conductivity_W_per_m_K": null}, "structure": {"cell": {"a": 9.954, "b": 5.946, "c": 5.4, "beta": 92.5}, "sites": [["Mn", "2a", 0, 0, 0], ["Re", "4i", 0.3304, 0, 0.3092], ["O", "4i", 0.1561, 0, 0.2853], ["O", "4i", 0.3743, 0, 0.6193], ["O", "8j", 0.1123, 0.2569, 0.8289]], "relaxed_in": "r²SCAN+U+rVV10 (U = 1.7 eV on Mn)", "starting_structure": "a calculated one from the Materials Project"}, "ground_state": {"method": "r²SCAN+U+rVV10", "program": "dft", "energy_above_hull_meV_per_atom": 0, "magnetic_order": "antiferromagnetic"}, "notes_on_the_results": {"notes": ["The conductivity isn't settled, since much of the heat would pass by tunnelling between modes, which this method overestimates in a crystal of weakly bound layers, chains or molecules.", "The solution itself came to 1.44 W/(m K), as a mean over directions. That and the figures below may be far off, and count as no values. The force constants were fitted to the forces in 62 randomly displaced supercells, with Born charges found by perturbation theory with PBEsol+U, on the crystal as relaxed in that, with a U of 3.9 eV on Mn.", "By direction, the solution came to 1.68 W/(m K) along a, 1.76 along b and 0.87 along c. The lowest isn't settled, since much of it is tunnelling between modes, which this method overestimates across weakly bound layers or chains.", "The heat capacity is 2.11 MJ/(m³ K). In displacements as large as classical thermal motion's, the cubic forces are 14% of the harmonic ones. The strongest bonds set that figure, which says little of a loosely held atom. Over all the modes, most of which carry little heat, the phonons' widths are on average 7.6% of their frequencies, and would be 3.3% without four-phonon scattering. Four-phonon collisions make 32% of the scattering of those that carry the heat.", "Half of the heat is carried by phonons below 40 cm⁻¹, and nine tenths below 151, in a spectrum that reaches 1014 and whose widest gap runs from 398 to 892. Half is carried by free paths of over 8.8 nm, in modes that hold 1.6% of the heat capacity. Half is carried by phonons that are faster than 2.0 km/s, and half by those that live longer than 4.2 ps. These medians follow whichever modes still carry the heat, so more scattering can raise them.", "By frequency, in steps of 50 cm⁻¹ from zero, the shares of the heat are 63, 24, 3, 3, 2, 1 and 3%, with 2% above 350. By branch, counted from the lowest at each wavevector, the first 6 carry 22, 36, 22, 3, 3 and 1%, and the other 27 together 13%.", "These are the 8 modes with the largest shares of the heat on this mesh of 810 wavevectors, each with its number of equivalent wavevectors, its frequency, speed and lifetime, and their joint share: branch 3 at q = (1/5, 0, 0), ×2, 22 cm⁻¹, 3.2 km/s, 17 ps, 1.9%; branch 3 at q = (0, 1/9, 0), ×2, 25 cm⁻¹, 3.9 km/s, 11 ps, 1.6%; branch 2 at q = (1/5, 1/9, −1/9), ×4, 19 cm⁻¹, 2.0 km/s, 24 ps, 1.6%; branch 3 at q = (0, 1/9, 1/9), ×4, 32 cm⁻¹, 3.8 km/s, 6.2 ps, 1.6%; branch 2 at q = (0, 0, 1/9), ×2, 13 cm⁻¹, 2.1 km/s, 33 ps, 1.6%; branch 3 at q = (1/5, 1/9, 0), ×4, 33 cm⁻¹, 3.8 km/s, 6.1 ps, 1.5%; branch 1 at q = (1/5, 1/9, 0), ×4, 15 cm⁻¹, 2.4 km/s, 15 ps, 1.5%; branch 2 at q = (0, 1/9, 1/9), ×4, 16 cm⁻¹, 2.2 km/s, 16 ps, 1.4%. The modes nearest Γ also stand for the longer waves that the mesh misses, so their shares, and those of the lowest frequencies, depend on the mesh. The four-phonon rates are sampled at random, so the lifetime and share of a mode that is scattered mostly that way can be far off.", "It would be 50% higher without four-phonon scattering, the same with one isotope of each element, and 1% lower by relaxation times, which treat every collision as resisting the flow. Tunnelling between modes gives 21% of it, or 0.30 W/(m K), which is left out of the shares of the heat above. Our own correction for the longest sound waves, which phono3py's mesh samples poorly, gives 8% of the conductivity. In grains of 100 nm, whose walls scatter every phonon, it is 1.28 W/(m K), or 89% as much. That includes 0.30 W/(m K) of tunnelling, which was calculated again with the walls' scattering added to the modes' widths. Of the heat in those grains, tunnelling aside, half is carried below 43 cm⁻¹ and nine tenths below 165, and the lowest three branches carry 77%. Tunnelling isn't calculated again for the mean values without four-phonon scattering and with one isotope of each element, but is held at 0.30 W/(m K).", "By the fitted force constants, the lowest optical mode at Γ is 57 cm⁻¹, with 66% of its kinetic energy on O (61% on O3) and 34% on Re; and the lowest mode of the waves that double the cell, at q = (1/2, 1/2, 1/2), is 28 cm⁻¹, with 53% of its kinetic energy on Re, 34% on O (14% on O2 and 13% on O3) and 13% on Mn. Under 40 cm⁻¹ the fit can be off by tens of cm⁻¹, and can hide a weak instability. A mode can be low because its atoms are heavy, so these shares needn't show which atom is held most loosely.", "At 300 K its phonons are strongly damped. Heat then also shifts their frequencies, which is left out, and can change the value by a third or more. The widths and the four-phonon share may be too high, and the conductivity too low, since the crystal has stiff bonds, with phonons up to 1014 cm⁻¹, and where such bonds swing, as in a molecular ion, this method can overstate four-phonon scattering.", "A separate calculation of its harmonic spectrum, by frozen waves, found no imaginary mode at its own wavevectors.", "The remaining notes are on the crystal's structure and ground state.", "The crystal's relaxation began in space group P-3 with 11 atoms in the primitive cell, and didn't keep that symmetry.", "An estimate puts this formula's other structure higher. It rests on a stored DFT result in the DFT code's r²SCAN+U+rVV10."]}, "run_times": {"this_property": ["Drawing of randomly displaced supercells: 2 s on 4 vCPUs (AMD EPYC).", "r²SCAN+U+rVV10 single point, 68 runs (spin-polarised): from 11 s (66 atoms, 4 k-points) to 62 s (110 atoms, 2×2×2 k-mesh) on 16 vCPUs (AMD EPYC), summing to 34 min.", "PBEsol+U single point (22 atoms, 36 k-points, spin-polarised): 15 s on 4 vCPUs (AMD EPYC).", "PBEsol+U relaxation, 3 runs (22 atoms, spin-polarised): from 11 s (30 k-points, 2 steps) to 20 s (36 k-points, 11 steps) on 16 vCPUs (AMD EPYC), summing to 44 s.", "PBEsol+U single point with band energies, 2 runs (22 atoms, 108 k-points, spin-polarised): 15 s (bands at 23 k-points) and 19 s (bands at 64 k-points) on 16 vCPUs (AMD EPYC).", "PBEsol+U DFPT permittivity and Born charges with their ground state (22 atoms, 30 k-points, further k-points of its own for the field's response, spin-polarised): 32 s on 16 vCPUs (AMD EPYC).", "phono3py and FourPhonon, phonon Boltzmann transport with three-phonon scattering and randomly sampled four-phonon processes, after a fit of force constants to given forces (11 atoms, 810 three-phonon q-points): 5.7 min on 16 vCPUs (AMD EPYC).", "Together these used 11 vCPU-hours."]}}